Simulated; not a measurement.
{"step": "CHCHCHCHC* → CCHCHCHC* + H*", "face": "Ru(10-11)", "about": "Part of a network of reactions for the thermal atomic layer deposition of Ru on itself. The slab was cut from the crystal at rev-vdW-DF2's lattice (a = 2.711, c = 4.276 Å), and is 6.5 Å thick, with its lowest 50% of atoms held. In rev-vdW-DF2 its surface energy is 10% above that of the lowest face that was tried, (0001). In rev-vdW-DF2's tests of this slab with Cl, CO and an adatom, a finer k-mesh than the energies' moved an energy of adsorption by up to 0.02 eV (1.0%), a wider cell (where the site was the same) by 0.008 eV (0.4%), and more held layers by 0.09 eV (4.8%), where the percentages are of those energies' mean size.", "method": "Plane-wave PAW DFT in our DFT code. rev-vdW-DF2 made the structures and vibrations, from starts that learned potentials proposed, and r²SCAN+rVV10, optB88-vdW and RPBE are single points on those structures. optB88-vdW is close kin to rev-vdW-DF2, so their agreement shows little, and RPBE has no dispersion, so it binds large fragments too weakly. A star marks what is adsorbed. Each fragment is alone in its cell on a clean face, where a film that grows is crowded and rough. Energies are electronic, with no zero-point energy unless they say so. The slab is Ru56, with its lowest 28 atoms held, in a cell of 0.93 nm² by 25 Å, with a dipole correction. Its k-mesh is 2×2 shifted for structures and 3×3 for energies, which are extrapolated from a Gaussian smearing of 0.2 eV. Each energy had a search for lower electronic states. rev-vdW-DF2's also tested for a magnet, and the other methods have spin only where it found one. Wavenumbers are with the slab held still, so by the reduced mass the stretch of a bond to one of its atoms is too low, by up to about half where that atom is much the lighter. Reactants and products are each at their lowest found, and apart, from runs that aren't among those timed here. Atoms count as bonded within 1.22 times the sum of their covalent radii plus 0.1 Å, and hollows of different stacking aren't told apart.", "search": "The learned potential PET-MAD began 18 scans and 40 guesses with the bonds half made, and refined the lowest, which it also tried at 24 other places. Another learned potential climbed from 32 copies of the lowest tops. DFT tried 3 of the lowest paths, and a lower one may exist. Moves between sites and conformers are taken to be faster than the step. One calculator jumped between all these structures, which is the likely cause of any warning on its trajectory's energy.", "known_errors": ["Against 15 barriers of small molecules on Ru, Rh, Ir and NiAl, derived from measurements (three are those of functionals that match molecular beams, one of them RPBE), the mean absolute error was 0.41 eV (46% of the mean size) in rev-vdW-DF2, 0.50 (55%) in r²SCAN+rVV10, 0.35 (39%) in optB88-vdW and 0.16 (18%) in RPBE. On average rev-vdW-DF2 put the 7 from the gas 0.56 eV (77%) too low, the 5 splittings on the surface 0.29 eV (31%) too low and the 3 recombinations 0.28 eV (22%) too high. In rev-vdW-DF2, 29 differences between them of over 0.2 eV (0.87 on average) were 58% off, and 86% had the right sign. So rev-vdW-DF2 missed our pass mark (0.2 eV and 25%, with differences under 50% off and 85% right in sign). RPBE met it. Trends between faces are barely tested. No measured case had a halogen, a precursor or a large ligand, or was on Mo or a silicide.", "A random 162 steps were searched again on PET-MAD alone, about three times as hard and from another seed. In rev-vdW-DF2 its top was over 0.1 eV lower (about 14% of a typical barrier) in 24, and that much higher in 11. Only 10 of the lower ones were converged saddles that lead to the products, and those were at most 0.5 eV lower.", "As a test of the program alone, VASP made r²SCAN+rVV10 single points on the same structures for 1099 steps of smaller fragments without spin. Its barriers differed from our DFT code's by a mean 0.004 eV (0.6% of their mean size), and by at most 0.03."], "outcome": "The top is a saddle that was converged on DFT's forces, with a negative curvature along its mode. DFT relaxations from its two sides gave the structures before and after it. Those could stop at 0.05 eV/Å, so either may be a shelf and no true minimum.", "top_above_the_reactants_eV": {"rev-vdW-DF2": 0.39, "r²SCAN+rVV10": 0.41, "optB88-vdW": 0.38, "RPBE": 0.35, "range": "0.06 eV, 16% of their mean size (0.03 eV without RPBE)"}, "reaction_energy_eV": {"rev-vdW-DF2": -0.31, "r²SCAN+rVV10": -0.36, "optB88-vdW": -0.3, "RPBE": -0.33, "range": "0.06 eV, 18% of their mean size (0.06 eV without RPBE)", "signs": "agree"}, "rates": {"about": "By transition-state theory, at kT/h over the highest in free energy of the top and the two sides, with no tunnelling, diffusion or count of equivalent paths. Where two fragments meet, a constant is per site, and is to be multiplied by both coverages. The adsorbate's atoms vibrate harmonically on a rigid slab, with imaginary modes and those under 50 cm⁻¹ raised to that, which understates the entropy of what is loosely bound.", "°C": [200, 300, 400], "forward": {"rev-vdW-DF2_zero_point_change_to_the_top_eV": -0.11, "rev-vdW-DF2_prefactor_over_the_top_at_300_°C_per_s": "1.7e+13", "log10_rate_constant_per_s": {"rev-vdW-DF2": [10.2, 10.8, 11.3], "r²SCAN+rVV10": [10.0, 10.6, 11.1], "optB88-vdW": [10.3, 10.9, 11.3], "RPBE": [10.6, 11.2, 11.5], "range": [0.6, 0.6, 0.4], "range_without_RPBE": [0.3, 0.3, 0.2]}}, "backward": {"rev-vdW-DF2_zero_point_change_to_the_top_eV": -0.03, "rev-vdW-DF2_prefactor_over_the_top_at_300_°C_per_s": "1.4e+13", "log10_rate_constant_per_s": {"rev-vdW-DF2": [6.0, 7.3, 8.2], "r²SCAN+rVV10": [5.2, 6.6, 7.7], "optB88-vdW": [6.2, 7.4, 8.3], "RPBE": [6.1, 7.4, 8.3], "range": [1.0, 0.8, 0.6], "range_without_RPBE": [1.0, 0.8, 0.6]}}}, "in_rev-vdW-DF2": {"apart": {"CHCHCHCHC*": "C to 4 Ru; C to 1 Ru (×3); C to 3 Ru", "CCHCHCHC*": "C to 3 Ru; C to 1 Ru (×2); C to 4 Ru", "H*": "H to 3 Ru"}, "along_the_path": {"before": {"eV_against_the_top_on_the_structures_mesh": -0.38, "parting_C8–H9_Å": 1.15, "bonded": "C to 4 Ru; C to 1 Ru (×3); C to 3 Ru"}, "top": {"eV_against_the_top_on_the_structures_mesh": 0.0, "parting_C8–H9_Å": 1.63, "bonded": "C to 4 Ru; C to 1 Ru (×2); C to 3 Ru; H to 1 Ru"}, "after": {"eV_against_the_top_on_the_structures_mesh": -0.58, "parting_C8–H9_Å": 3.09, "bonded": "C to 4 Ru; C to 1 Ru (×2); C to 3 Ru; H to 2 Ru"}}, "at_the_top": {"bonds_to_the_slab_Å": {"C1–Ru(s)": [2.08, 2.11, 2.19, 2.22], "C2–Ru(s)": [2.26], "C6–Ru(s)": [2.23], "C8–Ru(s)": [2.0, 2.01, 2.11], "H9–Ru(s)": [1.67]}, "own_bonds_Å": {"C1–C2": 1.43, "C2–H3": 1.1, "C2–C4": 1.42, "C4–H5": 1.09, "C4–C6": 1.45, "C6–H7": 1.09, "C6–C8": 1.42}, "bader_charge_e": -1.08, "bader_charges_e": {"C1": -0.56, "C2": -0.08, "H3": 0.05, "C4": -0.06, "H5": 0.05, "C6": -0.07, "H7": 0.06, "C8": -0.42, "H9": -0.06}, "work_function_eV": {"clean": 5.2, "with_it": 4.53}, "d_band_centre_of_the_bonded_atoms_when_clean_eV": -1.38, "largest_move_of_a_slab_atom_Å": 0.15, "wavenumbers_cm-1": "782i 140 183 279 282 303 384 401 435 496 547 564 764 785 803 892 941 1097 1179 1188 1332 1374 1396 1792 2989 3039 3065", "structure_Å": "C1 0.00 0.00 0.87; C2 0.52 -0.85 1.90; H3 -0.14 -1.54 2.44; C4 1.89 -0.87 2.28; H5 2.20 -1.69 2.93; C6 2.83 0.23 2.15; H7 3.67 0.25 2.86; C8 2.59 1.31 1.27; H9 3.29 2.69 1.79; Ru(s) 1.27 1.28 -0.23; Ru(s) 1.25 -1.48 -0.15; Ru(s) -1.40 1.29 0.04; Ru(s) -1.44 -1.45 -0.01; Ru(s) 3.56 -0.12 0.07; Ru(s) 3.50 2.69 0.13"}}, "run_times": ["a search for a fragment's poses with the learned potential PET-MAD (65 atoms): 581 s on 16 vCPUs (Intel Xeon).", "a search for a step's saddles with the learned potential PET-MAD (65 atoms): 879 s on 16 vCPUs (Intel Xeon).", "rev-vdW-DF2 search for a saddle and its ends in our DFT code, with the learned potential PET-MAD choosing the steps, 2 runs (65 atoms): 343 to 589 s each on 16 vCPUs (AMD EPYC, Intel Xeon).", "rev-vdW-DF2 relaxation of a slab in our DFT code (56 atoms): 27 s on 16 vCPUs (AMD EPYC).", "rev-vdW-DF2 single point on a slab in our DFT code, with a search for lower electronic states, 3 runs (56 to 65 atoms): 19 to 563 s each on 16 vCPUs (AMD EPYC, Intel Xeon).", "r²SCAN+rVV10 single point on a slab in our DFT code, with a search for lower electronic states, 2 runs (56 to 65 atoms): 107 to 129 s each on 16 vCPUs (AMD EPYC).", "optB88-vdW single point on a slab in our DFT code, with a search for lower electronic states, 2 runs (56 to 65 atoms): 46 to 68 s each on 16 vCPUs (AMD EPYC, Intel Xeon).", "RPBE single point on a slab in our DFT code, with a search for lower electronic states, 2 runs (56 to 65 atoms): 29 to 58 s each on 16 vCPUs (AMD EPYC, Intel Xeon).", "searches for saddles and their ends with a learned potential, and not DFT (65 atoms): 15 s on one shared H100.", "rev-vdW-DF2 force constants of an adsorbate by finite differences in our DFT code, 2 runs (65 atoms): 309 to 331 s each on 16 vCPUs (AMD EPYC)."]}